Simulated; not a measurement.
{"material": "Nb₃Ga on InGaP₂(110)", "family": "metallic compounds on III–V and II–VI semiconductors", "design": {"semiconductor": "InGaP2", "face": "(110)", "contact": "Nb3Ga"}, "name": "Nb₃Ga on InGaP₂(110)", "semiconductor": "InGaP2", "semiconductor_face": "(110)", "contact": "Nb3Ga", "contact_structure": "relaxed from COD 1522559", "contact_space_group": "Pm-3n", "spin": "none, so any magnetic order is left out", "terminating_element": null, "segregated_element": null, "method": "Periodic cells of alternating semiconductor and contact, each with two interfaces and its own orientation of the contact, which takes the strain. The learned potential PET-MAD chose each cell's endings and arrangement. Our DFT code then relaxed all but the semiconductor's middle in r²SCAN (PAW, 480 eV). A barrier joins r²SCAN's Fermi level to the bulk's HSE06 band edges through the electrostatic potential in that middle, with spin–orbit coupling in the valence edge. It and the interface energy are means of the cell's two interfaces. The interface energy is against the bulk semiconductor and the strained contact, whose strain energy is the learned potential's, at the chemical potentials given, which are in the middle of any range that is left free, and against the pure element for any added atoms. That with no reservoir has each cell at the potentials that favour it least, of those that the two crystals allow with the difference between the two mixed elements held as given. A relaxation has settled once its forces are under 0.12 eV/Å and the next step promises under 0.03 eV, or once they are under 0.35 eV/Å and two steps have gained under 0.03 eV.", "check_against_measurements": {"summary": "This method failed its comparison with measurements on such contacts. Against 47 published barriers of cleanly laid contacts on III–V crystals, nearly all pure metals and two on an antimony-covered face, it was 0.30 eV off (root mean square), and 0.19 eV too low on average. The difference between two contacts on one crystal was 0.22 eV off, which is worse than the 0.17 eV of predicting none, though the difference between two semiconductors under one metal did beat that. These compounds, the ordered alloys and interface energies are unchecked. So these values are this method's, and aren't known to be a real contact's.", "properties": {}}, "notes": ["every interface is clean and at 0 K; the search lets the outer 3 to 4 Å of each crystal mix, which for a reactive metal can take up most or all of the contact, as that may be only 11 Å thick", "the search is short and can miss the lowest arrangement, and the barriers have no image lowering or band bending", "the k-mesh is shifted to leave out the zone's centre, so states at a band's very edge aren't sampled; a negative barrier means that the Fermi level lies in the band, and its size is rough", "VASP supplied the band edges' small steps from the k-mesh to the true extrema, and the spin–orbit shift", "the two mixed elements' chemical potentials differ as the energies of formation of InP and GaP do, or as nearly as the contact allows", "InGaP₂ is an ordered crystal, which stands for the alloy with equal parts"], "caution": "Some of these results are doubtful; see the notes after them.", "electron_barrier_eV": 0.67, "hole_barrier_eV": 1.07, "hse06_band_gap_eV": 1.73, "interface_energy_J_per_m2": 0.33, "interface_energy_with_no_reservoir_J_per_m2": 0.44, "values_are": "means over the cells", "cells_without_a_result": 0, "barrier_standard_error_eV": 0.14, "barrier_standard_error_is": "from the 0.14 eV by which such a contact's cells usually scatter", "chemical_potentials_against_the_elements_eV": {"In": -0.32, "Ga": -0.62, "P": -0.37, "Nb": -0.11}, "cells": [{"contact_face": "(110)", "contact_strains_percent": [-4.1, -5.0], "area_angstrom2": 68.6, "formula": "Ga30In20Nb39P40", "electron_barrier_eV": 0.67, "hole_barrier_eV": 1.07, "interface_energy_J_per_m2": 0.33, "rough_electron_barriers_at_the_semiconductors_upper_and_lower_faces_from_the_field_in_its_middle_eV": [0.75, 0.59], "depth_of_the_deepest_atom_whose_bonding_differs_from_the_bulks_angstrom": 3.8, "k_mesh": [4, 4, 1], "largest_force_eV_per_angstrom": 0.131, "relaxation_settled": true, "thickest_mixed_layer_angstrom": 1.6, "contact_atoms": 51, "contact_atoms_over_3.6_angstrom_from_the_semiconductors": 26, "structure_from_the_learned_potential": {"lattice_angstrom": [[4.002, 5.714, 0.0], [-8.004, 5.714, 0.0], [-1.632, 3.47, 37.525]], "species": ["Nb", "Nb", "Nb", "Nb", "Ga", "Ga", "Ga", "Ga", "Nb", "Nb", "Nb", "Nb", "Nb", "Nb", "Nb", "P", "P", "In", "In", "P", "P", "Nb", "In", "P", "P", "P", "Ga", "Ga", "Ga", "In", "In", "In", "P", "P", "P", "Ga", "P", "Ga", "P", "Ga", "P", "P", "In", "P", "In", "P", "In", "Ga", "P", "Ga", "P", "Ga", "P", "P", "In", "P", "In", "P", "In", "Ga", "P", "Ga", "P", "Ga", "P", "P", "In", "P", "In", "P", "In", "Ga", "P", "Ga", "P", "Ga", "P", "P", "P", "P", "In", "In", "In", "Ga", "Ga", "Ga", "P", "P", "P", "In", "In", "P", "P", "Nb", "Nb", "Nb", "Nb", "Nb", "Nb", "P", "Nb", "Ga", "Ga", "Ga", "Ga", "Nb", "Nb", "Nb", "Nb", "Nb", "Nb", "Nb", "Nb", "Nb", "Nb", "Nb", "Nb", "Ga", "Ga", "Ga", "Ga", "Nb", "Nb", "Nb", "Nb", "Nb", "Nb", "Nb", "Nb"], "cartesian_positions_angstrom": [[0.183, 2.512, -16.812], [-0.759, 5.337, -16.597], [-4.755, 8.219, -16.565], [-3.823, 5.292, -16.483], [1.774, 4.648, -15.969], [-6.319, 6.05, -15.819], [-2.373, 3.13, -15.826], [-2.301, 7.441, -15.584], [-0.878, 1.08, -14.857], [0.277, 6.596, -14.402], [-4.735, 3.83, -14.385], [-3.771, 9.69, -14.372], [-2.068, 5.094, -13.94], [0.806, 3.134, -13.932], [-4.488, 6.819, -13.903], [2.147, 5.084, -13.515], [-6.918, 6.404, -13.375], [-1.917, 7.71, -12.545], [-2.072, 2.436, -12.477], [-0.226, 4.8, -12.293], [-3.809, 4.986, -12.245], [-6.152, 4.881, -11.786], [-4.716, 8.928, -11.676], [-5.901, 7.082, -10.184], [2.015, 7.063, -10.121], [-1.933, 7.099, -10.017], [0.018, 5.726, -10.043], [-4.115, 11.301, -10.026], [-3.911, 5.808, -9.846], [-1.974, 2.831, -8.043], [-6.02, 8.522, -8.021], [-2.016, 8.621, -7.978], [0.016, 4.401, -8.056], [-3.972, 4.388, -7.977], [-4.04, 10.136, -7.957], [-4.002, 5.714, -6.003], [-2.001, 7.021, -6.003], [4.002, 5.714, -6.003], [-6.003, 7.021, -6.003], [0.0, 5.714, -6.003], [2.001, 7.021, -6.003], [-4.002, 4.406, -4.002], [-2.001, 8.57, -4.002], [-4.002, 10.119, -4.002], [2.001, 2.857, -4.002], [0.0, 4.406, -4.002], [-2.001, 2.857, -4.002], [-4.002, 5.714, -2.001], [-2.001, 7.021, -2.001], [4.002, 5.714, -2.001], [-6.003, 7.021, -2.001], [0.0, 5.714, -2.001], [2.001, 7.021, -2.001], [-4.002, 4.406, 0.0], [-2.001, 8.57, 0.0], [-4.002, 10.119, 0.0], [2.001, 2.857, 0.0], [0.0, 4.406, 0.0], [-2.001, 2.857, 0.0], [-4.002, 5.714, 2.001], [-2.001, 7.021, 2.001], [4.002, 5.714, 2.001], [-6.003, 7.021, 2.001], [0.0, 5.714, 2.001], [2.001, 7.021, 2.001], [-4.002, 4.406, 4.002], [-2.001, 8.57, 4.002], [-4.002, 10.119, 4.002], [2.001, 2.857, 4.002], [0.0, 4.406, 4.002], [-2.001, 2.857, 4.002], [-4.002, 5.714, 6.003], [-2.001, 7.021, 6.003], [4.002, 5.714, 6.003], [-6.003, 7.021, 6.003], [0.0, 5.714, 6.003], [2.001, 7.021, 6.003], [-4.109, 4.256, 7.855], [0.041, 4.318, 7.879], [-3.945, 10.156, 7.968], [-5.935, 8.551, 8.037], [-2.031, 2.834, 8.046], [-2.083, 8.354, 8.204], [-4.031, 11.576, 9.809], [0.198, 5.468, 9.89], [-4.299, 4.957, 10.067], [1.967, 7.163, 10.299], [-6.237, 7.488, 10.411], [-2.015, 5.256, 10.77], [-3.467, 7.567, 10.773], [-0.665, 8.133, 11.075], [0.278, 4.161, 11.924], [-4.071, 10.493, 11.963], [-5.768, 5.785, 12.291], [-2.085, 3.205, 12.3], [0.034, 1.64, 12.334], [-5.5, 8.697, 12.906], [1.609, 5.904, 13.068], [-1.394, 6.005, 13.107], [-3.962, 4.493, 13.244], [-2.53, 8.788, 13.261], [0.061, 7.958, 14.326], [-3.935, 6.75, 14.318], [0.05, 3.782, 14.363], [-3.924, 10.978, 14.384], [-1.459, 1.63, 15.12], [-6.411, 7.396, 15.127], [-2.406, 4.547, 15.233], [-5.477, 4.481, 15.284], [0.088, 5.915, 16.146], [-3.957, 8.81, 16.156], [2.067, 4.501, 16.133], [-1.944, 7.368, 16.133], [-3.432, 3.072, 17.062], [-7.441, 5.946, 17.059], [-0.433, 3.065, 17.049], [-4.458, 5.944, 17.078], [2.092, 6.64, 18.047], [-1.961, 9.507, 18.041], [-1.931, 5.226, 17.994], [-5.958, 8.073, 18.063], [-0.42, 7.371, 18.93], [-4.462, 10.199, 19.104], [0.597, 4.511, 19.038], [-3.459, 7.39, 19.009], [-1.871, 3.121, 19.889], [-6.001, 5.888, 19.971], [0.069, 1.61, 20.02], [-3.94, 4.543, 19.867]]}, "structure_relaxed_in_r2scan": {"lattice_angstrom": [[4.002, 5.714, 0.0], [-8.004, 5.714, 0.0], [-1.576, 3.557, 37.581]], "species": ["Nb", "Nb", "Nb", "Nb", "Ga", "Ga", "Ga", "Ga", "Nb", "Nb", "Nb", "Nb", "Nb", "Nb", "Nb", "P", "P", "In", "In", "P", "P", "Nb", "In", "P", "P", "P", "Ga", "Ga", "Ga", "In", "In", "In", "P", "P", "P", "Ga", "P", "Ga", "P", "Ga", "P", "P", "In", "P", "In", "P", "In", "Ga", "P", "Ga", "P", "Ga", "P", "P", "In", "P", "In", "P", "In", "Ga", "P", "Ga", "P", "Ga", "P", "P", "In", "P", "In", "P", "In", "Ga", "P", "Ga", "P", "Ga", "P", "P", "P", "P", "In", "In", "In", "Ga", "Ga", "Ga", "P", "P", "P", "In", "In", "P", "P", "Nb", "Nb", "Nb", "Nb", "Nb", "Nb", "P", "Nb", "Ga", "Ga", "Ga", "Ga", "Nb", "Nb", "Nb", "Nb", "Nb", "Nb", "Nb", "Nb", "Nb", "Nb", "Nb", "Nb", "Ga", "Ga", "Ga", "Ga", "Nb", "Nb", "Nb", "Nb", "Nb", "Nb", "Nb", "Nb"], "cartesian_positions_angstrom": [[0.083, 2.485, -16.751], [-0.843, 5.358, -16.62], [-4.858, 8.187, -16.484], [-3.925, 5.302, -16.531], [1.678, 4.62, -15.918], [-6.425, 6.032, -15.733], [-2.491, 3.098, -15.793], [-2.382, 7.4, -15.539], [-0.965, 1.015, -14.754], [0.203, 6.6, -14.398], [-4.851, 3.933, -14.346], [-3.88, 9.603, -14.302], [-2.086, 5.037, -13.948], [0.863, 2.968, -13.948], [-4.563, 6.705, -13.827], [1.971, 5.072, -13.269], [-6.992, 6.262, -13.276], [-1.964, 7.686, -12.616], [-2.131, 2.453, -12.461], [-0.078, 4.833, -12.342], [-3.769, 4.906, -12.168], [-6.146, 4.803, -11.679], [-4.721, 8.871, -11.64], [-5.833, 7.071, -10.164], [2.023, 7.072, -10.122], [-1.899, 7.124, -10.073], [0.049, 5.739, -10.043], [-4.139, 11.268, -10.054], [-3.857, 5.82, -9.834], [-1.962, 2.832, -8.045], [-6.014, 8.506, -8.034], [-2.001, 8.618, -8.0], [0.027, 4.406, -8.046], [-3.954, 4.396, -7.963], [-4.036, 10.126, -7.948], [-4.002, 5.714, -6.003], [-2.001, 7.021, -6.003], [4.002, 5.714, -6.003], [-6.003, 7.021, -6.003], [0.0, 5.714, -6.003], [2.001, 7.021, -6.003], [-4.002, 4.406, -4.002], [-2.001, 8.57, -4.002], [-4.002, 10.119, -4.002], [2.001, 2.857, -4.002], [0.0, 4.406, -4.002], [-2.001, 2.857, -4.002], [-4.002, 5.714, -2.001], [-2.001, 7.021, -2.001], [4.002, 5.714, -2.001], [-6.003, 7.021, -2.001], [0.0, 5.714, -2.001], [2.001, 7.021, -2.001], [-4.002, 4.406, 0.0], [-2.001, 8.57, 0.0], [-4.002, 10.119, 0.0], [2.001, 2.857, 0.0], [0.0, 4.406, 0.0], [-2.001, 2.857, 0.0], [-4.002, 5.714, 2.001], [-2.001, 7.021, 2.001], [4.002, 5.714, 2.001], [-6.003, 7.021, 2.001], [0.0, 5.714, 2.001], [2.001, 7.021, 2.001], [-4.002, 4.406, 4.002], [-2.001, 8.57, 4.002], [-4.002, 10.119, 4.002], [2.001, 2.857, 4.002], [0.0, 4.406, 4.002], [-2.001, 2.857, 4.002], [-4.002, 5.714, 6.003], [-2.001, 7.021, 6.003], [4.002, 5.714, 6.003], [-6.003, 7.021, 6.003], [0.0, 5.714, 6.003], [2.001, 7.021, 6.003], [-4.088, 4.278, 7.866], [0.038, 4.319, 7.86], [-3.949, 10.088, 7.937], [-5.957, 8.535, 8.04], [-2.018, 2.828, 8.061], [-2.052, 8.344, 8.229], [-4.043, 11.533, 9.777], [0.278, 5.469, 9.867], [-4.237, 5.055, 10.074], [1.97, 7.171, 10.275], [-6.418, 7.485, 10.371], [-1.914, 5.3, 10.806], [-3.534, 7.545, 10.964], [-0.744, 8.209, 11.045], [0.21, 4.229, 11.929], [-4.087, 10.537, 11.935], [-5.791, 5.911, 12.332], [-2.233, 3.203, 12.331], [-0.076, 1.708, 12.42], [-5.57, 8.789, 12.98], [1.549, 5.916, 13.225], [-1.421, 6.056, 13.155], [-4.002, 4.59, 13.29], [-2.531, 8.888, 13.341], [0.016, 8.047, 14.417], [-3.987, 6.832, 14.384], [-0.018, 3.811, 14.415], [-3.981, 11.047, 14.428], [-1.502, 1.7, 15.252], [-6.455, 7.457, 15.219], [-2.462, 4.623, 15.333], [-5.508, 4.577, 15.369], [0.039, 5.952, 16.155], [-3.957, 8.929, 16.161], [2.006, 4.558, 16.263], [-1.984, 7.426, 16.265], [-3.478, 3.134, 17.133], [-7.498, 6.038, 17.139], [-0.482, 3.131, 17.11], [-4.465, 6.048, 17.127], [2.034, 6.702, 18.154], [-1.998, 9.584, 18.114], [-1.965, 5.288, 18.097], [-5.992, 8.147, 18.152], [-0.463, 7.436, 19.046], [-4.456, 10.284, 19.216], [0.546, 4.558, 19.151], [-3.478, 7.447, 19.092], [-1.891, 3.232, 19.993], [-6.036, 6.004, 20.001], [-0.021, 1.651, 20.188], [-3.982, 4.593, 19.986]]}}], "notes_on_the_results": {"notes": ["in its cell the two crystals have mixed, so the interface isn't abrupt: the barrier there is that of the mixed layer found, and not of the contact's own crystal and face, and the interface energy includes the heat of that reaction, as far as this thin cell and short search let it go", "the search could add or remove atoms at the chemical potentials given, as if from a reservoir, and the interface energy includes what that gained; had the two crystals been their only source, with pure elements left over or the alloy's proportions shifted, the same cells would give 0.44 J/m², or less if those elements reacted in turn"]}, "run_times": ["structure search with the learned potential PET-MAD (129 atoms): 756 s on 16 vCPUs (AMD EPYC).", "r²SCAN relaxation in our DFT code (129 atoms): 563 s on 16 vCPUs (Intel Xeon).", "r²SCAN single point in our DFT code (129 atoms): 1,207 s on 16 vCPUs (Intel Xeon)."]}